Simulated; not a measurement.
{"formula": "C12H12Cl4N2O2Pu", "space_group": "P-1", "property": "orbital make-up of the electronic states", "method": {"name": "r²SCAN+rVV10, with Löwdin's projections of the states", "program": "our DFT code", "known_error": "In our tests on 61 crystals, our DFT code and VASP agreed within 0.05 eV on a centre and 1 point on a share nine times in ten, but another choice of orbitals often changes a share by 10 to 60% of itself, and typically moves a centre by 0.1 eV, or by 0.3 for an early metal's d and 0.7 for a metal's p."}, "notes": ["Our DFT code projects the states on free atoms' orbitals, made orthogonal by Löwdin's method, and our own script averages over energy, so counts and shares are approximate.", "A shell's centre is the mean energy of the middle 80% of its filled states, over all its element's atoms, and its marks are the means around their 10% and 90% points. Its count includes its share of the bonds, so a formally empty shell has one too.", "Energies are from the valence-band top, and states are counted down to −12 eV. A shell may have gaps between its marks, so its centre is a mean and needn't be a level. Weight in a distant band can pull a mark far out, and the centre too.", "In reality the 5f states of Pu are much changed by spin–orbit coupling and by correlation, which are left out, so their figures are only a rough guide.", "The shares of the highest filled and the lowest empty state are means over any states that are degenerate with them. Those within 0.3 eV can differ, since a flatter band nearby can outweigh that state.", "The rest of the states lies in shells that aren't named, such as most elements' outer s, or in no orbital, as between the atoms. Most metals' empty p shells aren't projected on, so their neighbours' counts and shares take in part of that weight.", "The d shell of Pu is wide enough to take in part of the neighbours' states, so its weight in the filled states can be too high.", "The remaining notes are on the crystal's structure and ground state.", "A partly filled 5f shell has several states in r²SCAN, and a calculation can end in one that is up to 0.1 eV per atom above the lowest, with another gap and another ranking of the magnetic orders.", "r²SCAN puts the filled 5f levels of plutonium too high and the empty ones too low, so the real gap may be much wider than r²SCAN's.", "r²SCAN+rVV10 can choose the wrong magnetic order, or give one to a crystal that really has none."], "caution": "Some of these results are doubtful; see the notes after them.", "structure": {"cell": {"a": 6.848, "b": 8.126, "c": 8.227, "alpha": 80.94, "beta": 74.99, "gamma": 65.7}, "sites": [["N", "2i", 0.44, 0.3105, 0.7614], ["H", "2i", 0.1045, 0.7751, 0.5366], ["H", "2i", 0.1502, 0.3211, 0.416], ["H", "2i", 0.2654, 0.5284, 0.9113], ["H", "2i", 0.3332, 0.2499, 0.8197], ["H", "2i", 0.3839, 0.9023, 0.3934], ["H", "2i", 0.4686, 0.3233, 0.2171], ["Pu", "1a", 0, 0, 0], ["C", "2i", 0.0999, 0.458, 0.4514], ["C", "2i", 0.2374, 0.7039, 0.4364], ["C", "2i", 0.2589, 0.5399, 0.3838], ["C", "2i", 0.39, 0.7765, 0.3605], ["C", "2i", 0.409, 0.4695, 0.8134], ["C", "2i", 0.4429, 0.452, 0.2588], ["O", "2i", 0.2184, 0.8007, 0.0357], ["Cl", "2i", 0.1577, 0.2011, 0.113], ["Cl", "2i", 0.237, 0.0359, 0.6956]], "relaxed_in": "r²SCAN+rVV10", "starting_structure": "a measured one from the Crystallography Open Database"}, "values": {"filled_shells": {"N 2p": {"electrons_per_atom": 3.4, "centre_eV": -6.7, "lower_mark_eV": -10.9, "upper_mark_eV": -2.5}, "H 1s": {"electrons_per_atom": 0.6, "centre_eV": -5.98, "lower_mark_eV": -9.8, "upper_mark_eV": -3.3}, "Pu 6d": {"electrons_per_atom": 1.6, "centre_eV": -3.06, "lower_mark_eV": -4.1, "upper_mark_eV": -1.7}, "Pu 5f": {"electrons_per_atom": 4.9, "centre_eV": -1.69, "lower_mark_eV": -3.2, "upper_mark_eV": -0.2}, "C 2p": {"electrons_per_atom": 2.7, "centre_eV": -4.83, "lower_mark_eV": -9.3, "upper_mark_eV": -1.2}, "O 2p": {"electrons_per_atom": 4.1, "centre_eV": -3.33, "lower_mark_eV": -3.9, "upper_mark_eV": -1.9}, "Cl 3p": {"electrons_per_atom": 5.5, "centre_eV": -1.17, "lower_mark_eV": -2.1, "upper_mark_eV": -0.6}}, "shares_within_0.3_eV_of_the_valence_band_top_percent": {"C 2p": 34, "Pu 5f": 32, "Cl 3p": 27, "N 2p": 5, "the rest": 1}, "shares_within_0.3_eV_of_the_conduction_band_bottom_percent": {"Pu 5f": 88, "Cl 3p": 10, "the rest": 1}, "shares_of_the_highest_filled_state_percent": {"Pu 5f": 52, "Cl 3p": 45, "C 2p": 1, "the rest": 2}, "shares_of_the_lowest_empty_state_percent": {"Pu 5f": 87, "Cl 3p": 11, "the rest": 1}, "other_spins_edge_below_the_valence_band_top_eV": 0.14, "other_spins_edge_above_the_conduction_band_bottom_eV": 0.3, "top_and_bottom_have_opposite_spins": false}, "ground_state": {"method": "r²SCAN+rVV10", "program": "our DFT code", "energy_above_hull_meV_per_atom": 230, "magnetic_order": "ferromagnetic", "kind_of_order_is_decided_in_this_method": false}, "notes_on_the_results": {"notes": ["What a shell has below the lowest energy that is counted, as in the 2s bands of N, O and F, is left out, so its count can be short. That limit may run through a band here, so the marks and centres of N 2p may depend on it.", "The remaining notes are on the crystal's structure and ground state.", "The ground state's moments on plutonium are the spins alone, without the orbital moments that spin–orbit coupling brings. The real moments on plutonium, and their order, may be quite different, or they may vanish.", "The magnetic order is undecided, since the lowest states are too close to rank with confidence."]}, "run_times": {"this_property": ["Our DFT code, r²SCAN+rVV10 single point with density of states (33 atoms, 4×4×4 k-mesh, 504-point k-mesh for the density of states, spin-polarised): 3.0 min on 16 vCPUs (AMD EPYC)."]}}